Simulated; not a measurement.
{"formula": "V2Pd9Sb", "space_group": "P4/mmm", "property": "magnetic moments under pressure", "method": {"name": "r²SCAN, from cells of slightly less and more volume with the shape and atoms relaxed, at 0 K", "program": "dft", "known_error": "In our tests of r²SCAN on three strongly magnetic metals, the net moment's fall with pressure was within 12% of the measured one in two of them, but three times too small in YFe₂, and in 29 crystals whose d ln m/d ln V was 1 or more, another meta-GGA found no magnetic order in half, and typically differed by a factor of two in the rest."}, "notes": ["The values leave out spin–orbit coupling.", "The remaining notes are on the crystal's structure and ground state.", "r²SCAN can give a metal moments that are too large, or that the real one lacks, and can choose the wrong order."], "values": {"log_moment_slope_with_log_volume": 1.12, "hydrostatic_bulk_modulus_GPa": 172}, "structure": {"cell": {"a": 3.928, "c": 11.793}, "sites": [["V", "2g", 0, 0, 0.3398], ["Pd", "1c", 0.5, 0.5, 0], ["Pd", "2e", 0, 0.5, 0.5], ["Pd", "2h", 0.5, 0.5, 0.3366], ["Pd", "4i", 0, 0.5, 0.1753], ["Sb", "1a", 0, 0, 0]], "relaxed_in": "r²SCAN", "starting_structure": "a calculated one from the Alexandria database"}, "ground_state": {"method": "r²SCAN", "program": "dft", "energy_above_hull_meV_per_atom": 24, "magnetic_order": "antiferromagnetic"}, "notes_on_the_results": {"notes": ["With 2% less and more volume (steps of 0.02 in ln V), and the shape and atoms relaxed, in the same magnetic order, the pressure changes by +3.63 and −3.25 GPa, which is a bulk modulus of 172 GPa. Each 1% of volume changes a by 0.33% and c by 0.34%.", "The integral of the spin density's size, which is 0.39 μB per atom, changes by −2.29% when squeezed and by +2.19% when stretched, so d ln m/d ln V is 1.12."]}, "run_times": {"this_property": ["r²SCAN relaxation in a fixed cell, 5 runs (24 atoms, 243 k-points, spin-polarised): from 66 s (1 step) to 2.8 min (4 steps) on 16 vCPUs (Intel Xeon), summing to 8.3 min."]}}